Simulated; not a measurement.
{"formula": "Sr2Ag5Sn3", "space_group": "Ibam", "property": "electric field gradients and quadrupole couplings", "method": {"name": "r²SCAN", "program": "dft", "known_error": "In our tests on 74 crystals, 83 quadrupole couplings of various elements lay typically 10% from the measured ones, and within 25% four times in five, though small ones can be far off."}, "notes": ["The gradients are for atoms at rest. Vzz is the tensor's principal value of largest size. A coupling is the size of eQVzz/h, for the isotope's tabulated quadrupole moment Q (Stone, IAEA, INDC(NDS)-0833, 2021). A site's number counts its element's sites in the structure's order.", "Spin–orbit coupling is left out, which can move the gradients at and beside Sn. In our tests it moved some heavy elements' by next to nothing, and Bi's in Bi₂Se₃ by over half."], "caution": "Some of these results are doubtful; see the notes after them.", "values": {"sites": {"Sr": {"Vzz_1e21_V_per_m2": 2.46, "asymmetry": 0.38, "Vzz_axis": "at 47° to its shortest bond (to Ag)", "isotope": "87Sr", "quadrupole_coupling_size_MHz": 18.1, "highest_NQR_line_MHz": 2.99}, "Ag1": {"Vzz_1e21_V_per_m2": -1.03, "asymmetry": 0.98}, "Ag2": {"Vzz_1e21_V_per_m2": 5.71, "asymmetry": 0.2}, "Ag3": {"Vzz_1e21_V_per_m2": 6.88, "asymmetry": 0.65}, "Sn1": {"Vzz_1e21_V_per_m2": 13.0, "asymmetry": 0.48}, "Sn2": {"Vzz_1e21_V_per_m2": -3.94, "asymmetry": 0.46}}}, "structure": {"cell": {"a": 11.626, "b": 12.919, "c": 6.634}, "sites": [["Sr", "8j", 0.2377, 0.124, 0], ["Ag", "4a", 0, 0, 0.25], ["Ag", "8g", 0, 0.2662, 0.25], ["Ag", "8j", 0.1456, 0.3838, 0], ["Sn", "4b", 0.5, 0, 0.25], ["Sn", "8j", 0.1239, 0.865, 0]], "relaxed_in": "r²SCAN", "starting_structure": "a calculated one from the Alexandria database"}, "ground_state": {"method": "r²SCAN", "program": "dft", "energy_above_hull_meV_per_atom": 45, "magnetic_order": "none"}, "notes_on_the_results": {"notes": ["At Ag1, Ag2, Ag3, Sn1 and Sn2, a coarser mesh of k-points may change the gradient by up to a quarter, or by 0.04 × 10²¹ V/m² where it is small.", "Where the asymmetry is near 1, Vzz's sign and axis say little."]}, "run_times": {"this_property": ["r²SCAN single point with electric field gradients, 2 runs (20 atoms): 27 s (180 k-points) and 54 s (500 k-points) on 16 vCPUs (Intel Xeon)."]}}